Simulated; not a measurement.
{"formula": "Li3AlMo2O6(AsO4)2", "space_group": "P-1", "property": "Seebeck coefficient against doping and temperature", "of": {"carriers": "holes"}, "method": {"name": "Boltzmann equation at a constant relaxation time, on r²SCAN's bands with spin–orbit coupling", "program": "The DFT code and BoltzTraP2 26.3.1", "known_error": "In our only tests with gaps over 1 eV in r²SCAN, on three oxides and TiCoSb, whose gaps reach 2.2 eV, it fell short of all 14 measured coefficients, typically by a third. Our checks add no k-points between the lines that a note describes, so a value can occasionally be off by several times what they show, above all where many bands cross near an edge, as in a supercell."}, "notes": ["Each mass is that of one parabolic band with as many holes and the same conductivity or Seebeck coefficient.", "The values without an axis are for grains of all orientations side by side. In so low a symmetry the axes are the conductivity's principal ones, which are found anew at each doping and temperature.", "While one sign of carrier conducts, the coefficient depends on how the relaxation time changes with energy, and not on its length. The second set of values has scattering in proportion to the density of states, which in doped crystals missed measurements by more, nearly always falling short, and sometimes had the wrong sign.", "Doping only moves the Fermi level in the static crystal's bands, which is crude at 10²¹ per cm³. Phonon drag and polarons are left out, and whether the crystal can be so doped or so heated isn't calculated.", "The remaining notes are on the crystal's structure and ground state.", "In a wide-gap oxide of Ti, V, Nb, Ta, Mo or W, the gap in r²SCAN is typically 0 to 15% below the measured edge of absorption, by our tests."], "caution": "Some of these results are doubtful; see the notes after them.", "structure": {"cell": {"a": 5.182, "b": 5.42, "c": 9.443, "alpha": 96.63, "beta": 101.77, "gamma": 106.2}, "sites": [["Li", "1a", 0, 0, 0], ["Li", "2i", 0.1856, 0.8851, 0.319], ["Al", "1h", 0.5, 0.5, 0.5], ["Mo", "2i", 0.4973, 0.3372, 0.8536], ["As", "2i", 0.1531, 0.7269, 0.677], ["O", "2i", 0.128, 0.3043, 0.4579], ["O", "2i", 0.133, 0.4779, 0.7684], ["O", "2i", 0.1596, 0.0033, 0.7911], ["O", "2i", 0.2788, 0.8337, 0.0927], ["O", "2i", 0.3241, 0.337, 0.038], ["O", "2i", 0.4349, 0.7922, 0.6068], ["O", "2i", 0.4449, 0.638, 0.3245]], "relaxed_in": "r²SCAN", "starting_structure": "a measured one from the Crystallography Open Database"}, "values": {"net_doping_per_cm3": [1e+18, 1e+19, 1e+20, 1e+21], "seebeck_coefficient_microvolt_per_K": {"300 K": [723, 525, 328, 143], "600 K": [814, 615, 418, 226], "900 K": [863, 664, 466, 271]}, "seebeck_coefficient_with_scattering_by_density_of_states_microvolt_per_K": {"300 K": [679, 480, 284, 103], "600 K": [762, 564, 366, 174], "900 K": [816, 618, 420, 225]}, "seebeck_coefficient_by_axis_microvolt_per_K": {"best conducting": {"300 K": [724, 526, 329, 140], "600 K": [802, 603, 405, 211], "900 K": [845, 646, 448, 252]}, "second": {"300 K": [705, 507, 311, 145], "600 K": [851, 653, 456, 273], "900 K": [912, 714, 516, 321]}, "third": {"300 K": [749, 551, 354, 175], "600 K": [860, 661, 464, 271], "900 K": [902, 704, 505, 308]}}, "conductivity_over_relaxation_time_1e18_per_ohm_m_s": {"300 K": [0.0057, 0.057, 0.56, 4.9], "600 K": [0.004, 0.04, 0.39, 3.6], "900 K": [0.0031, 0.031, 0.3, 2.9]}, "conductivity_over_relaxation_time_by_axis_1e18_per_ohm_m_s": {"best conducting": {"300 K": [0.014, 0.14, 1.4, 12], "600 K": [0.0091, 0.091, 0.91, 8.3], "900 K": [0.0066, 0.066, 0.65, 6.1]}, "second": {"300 K": [0.0022, 0.022, 0.21, 1.6], "600 K": [0.0016, 0.016, 0.16, 1.6], "900 K": [0.0016, 0.016, 0.16, 1.6]}, "third": {"300 K": [0.0011, 0.011, 0.11, 1.1], "600 K": [0.0011, 0.011, 0.11, 1.1], "900 K": [0.001, 0.01, 0.1, 1.0]}}, "fermi_level_below_the_valence_band_top_eV": {"300 K": [-0.16, -0.1, -0.04, 0.03], "600 K": [-0.38, -0.26, -0.14, -0.01], "900 K": [-0.62, -0.45, -0.27, -0.08]}, "conductivity_mass_in_electron_masses": {"300 K": [4.9, 4.9, 5.0, 5.8], "600 K": [7.1, 7.1, 7.2, 7.7], "900 K": [9.2, 9.2, 9.2, 9.7]}, "seebeck_mass_in_electron_masses": {"300 K": [5.9, 5.9, 5.9, 5.7], "600 K": [6.0, 6.0, 6.0, 6.0], "900 K": [5.8, 5.8, 5.8, 5.8]}, "highest_power_factor_over_relaxation_time_1e10_W_per_m_K2_s": {"300 K": 10, "600 K": 19, "900 K": 21}, "doping_at_that_power_factor_per_cm3": {"300 K": 7e+20, "600 K": 1e+21, "900 K": 1e+21}, "seebeck_coefficient_at_that_power_factor_microvolt_per_K": {"300 K": 172, "600 K": 226, "900 K": 271}, "gap_of_these_bands_eV": 3.35}, "ground_state": {"method": "r²SCAN", "program": "dft", "energy_above_hull_meV_per_atom": 2, "magnetic_order": "none"}, "notes_on_the_results": {"notes": ["The bands have a gap of 3.35 eV, against a gap of 3.36 eV without spin–orbit coupling.", "Within 0.3 eV of their top, the valence bands have maxima at the zone-boundary point k = (0.5, 0, 0) (one valley), at the zone-boundary point k = (0, 0, 0.5) (one valley, 0.09 eV lower), at a point near k = (−0.27, 0.03, 0.06) (2 valleys, 0.09 eV lower), at the zone-boundary point k = (0, 0, 0.5) (one valley, 0.14 eV lower) and further off at other points. Here k is in the reciprocal axes of the conventional cell. Valleys with a barrier of under 15 meV between them count as one. Where two bands cross, the interpolation can make the crossing look like a valley.", "The sums count the calculated bands' states within 1.2 eV of the band edges, with BoltzTraP2's limit on the Fermi function's argument (fd._FD_XMAX) set to 60. For the second set, our script finds the mean squared velocity at each energy in bins of 0.005 meV, on up to eight randomly shifted k-meshes.", "BoltzTraP2 interpolated the bands from 1,035 k-points that symmetry leaves distinct, and misses further points near the edges by about 1 meV. The crystal's lattice planes lie up to 9.1 Å apart, so each k-point near a band edge was put on a line of 16 across the zone, at right angles to those planes. As a check, the sums were repeated with lines of half as many, and with a Fourier series that is smoother from one line to the next, each time with other random shifts. That changes the given tables of Seebeck coefficients and conductivities by 4% or less, with a coefficient's size taken as at least 86 μV/K and at most 500.", "The highest power factor is sought among the dopings of 10¹⁷ to 10²¹ per cm³ that give the coefficient the carriers' own sign, and leave the Fermi level within 0.5 eV of the gap. At 600 and 900 K it is still rising at one of those limits."]}, "run_times": {"this_property": ["r²SCAN+SOC single point with band energies, 2 runs (22 atoms, 40 k-points): 23 s (bands at 105 k-points) and 47 s (bands at 86 k-points) on 16 vCPUs.", "r²SCAN+SOC single point with band energies, 4 runs (22 atoms, 40 k-points): from 75 s (bands at 220 k-points) to 3.9 min (bands at 219 k-points) on 16 vCPUs (Intel Xeon), summing to 12 min.", "BoltzTraP2, band interpolation and Boltzmann transport, 3 runs (22 atoms, 19 bands): from 27 s (519 irreducible k-points) to 46 s (1,035 irreducible k-points) on 4 vCPUs (AMD EPYC), summing to 1.9 min.", "BoltzTraP2, band interpolation and search for valleys (22 atoms, 19 bands, 163 irreducible k-points): 3 s on 4 vCPUs (AMD EPYC).", "Together these used 3.6 vCPU-hours."]}}